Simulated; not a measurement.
{"formula": "SrHfTeO6", "space_group": "P-31c", "property": "lattice thermal conductivity", "of": {"temperature_K": 300}, "method": {"name": "the phonons' Boltzmann equation with three-phonon, four-phonon and isotope scattering, and wave-like tunnelling between branches, on forces from r²SCAN", "program": "The DFT code, phono3py 4.13 and FourPhonon 1.3, with our own scripts for the force constants", "known_error": "In our test of r²SCAN near 300 K on 44 crystals that are bonded in three dimensions, it lay typically 13% above single crystals' measured values and 50% above polycrystals', and one in ten was off by a factor of 2."}, "notes": ["The crystal is taken as perfectly ordered, and any mixing of its elements on one kind of site, as in a solid solution, would usually lower the conductivity, and greatly if their masses differ widely.", "The conductivity is a mean over directions, for the perfect lattice as it is at 0 K, whether or not that survives to this temperature.", "The force constants were fitted to the forces in 78 randomly displaced supercells, with Born charges found by perturbation theory with r²SCAN.", "The strongest bonds set the cubic forces' share, which says little of a loosely held atom.", "The carriers' medians are weighted by the heat that each mode carries, and that of the free path needn't be the product of the other two. These medians follow whichever modes still carry the heat, so more scattering can raise them.", "The carriers' speed along a direction is only its part that way, and the figures that name no direction are of the mean.", "Branches are counted from the lowest at each wavevector.", "The phonons' mesh has 405 wavevectors, and a listed mode's share of the heat is that of all its equivalent wavevectors together. The modes nearest Γ also stand for the longer waves that the mesh misses, so their shares, and those of the lowest frequencies, depend on the mesh.", "Tunnelling between branches is in the conductivity, and is left out of the shares of the heat and of the medians.", "Wavevectors q are in the reciprocal axes of the conventional cell.", "The values leave out spin–orbit coupling.", "The remaining notes are on the crystal's structure and ground state.", "The gap in r²SCAN is typically 20 to 30% too narrow, by our tests."], "caution": "Some of these results are doubtful; see the notes after them.", "structure": {"cell": {"a": 5.388, "c": 10.554}, "sites": [["Sr", "2b", 0, 0, 0], ["Hf", "2c", "1/3", "2/3", 0.25], ["Te", "2d", "2/3", "1/3", 0.25], ["O", "12i", 0.0217, 0.3886, 0.6468]], "relaxed_in": "r²SCAN", "starting_structure": "a calculated one from the Alexandria database"}, "values": {"conductivity_W_per_m_K": 5.7, "conductivity_by_axis_W_per_m_K": {"a": 6.9, "b": 6.9, "c": 3.2}, "isotopically_pure_conductivity_W_per_m_K": 5.7, "conductivity_in_100_nm_grains_W_per_m_K": 3.8, "conductivity_by_axis_within_one_100_nm_grain_W_per_m_K": {"a": 4.6, "b": 4.6, "c": 2.2}, "frequency_below_which_heat_is_carried_in_100_nm_grains_cm-1": {"50%": 67, "90%": 169}, "percent_of_heat_by_the_lowest_three_branches_in_100_nm_grains": 50, "lattice_thermal_diffusivity_mm2_per_s": 2.7, "isochoric_heat_capacity_MJ_per_m3_K": 2.12, "heat_carriers": {"median_free_path_nm": 33, "median_speed_km_per_s": 2.4, "median_lifetime_ps": 12, "percent_of_heat_capacity_that_carries_half_the_heat": 1.2}, "heat_carriers_along_the_best_direction": {"median_speed_km_per_s": 2.1, "median_lifetime_ps": 12, "percent_of_heat_capacity_that_carries_half_the_heat": 0.76}, "heat_carriers_along_the_worst_direction": {"median_speed_km_per_s": 1.5, "median_lifetime_ps": 16, "percent_of_heat_capacity_that_carries_half_the_heat": 0.7}, "frequency_below_which_heat_is_carried_cm-1": {"50%": 53, "90%": 129}, "percent_of_heat_by_frequency_cm-1": {"0 to 25": 5, "25 to 50": 38, "50 to 75": 24, "75 to 100": 19, "100 to 125": 4, "125 to 150": 1, "150 to 175": 2, "175 to 200": 1, "200 to 225": 1, "over 225": 5}, "percent_of_heat_by_branch": {"1": 16, "2": 17, "3": 29, "4": 8, "5": 9, "6": 8, "7 to 54": 14}, "modes_that_carry_the_most_heat": [{"branch": 3, "at": "q = (1/9, 0, 0)", "equivalent_wavevectors": 6, "frequency_cm-1": 48, "speed_km_per_s": 5.9, "lifetime_ps": 37, "percent_of_heat": 10.5}, {"branch": 3, "at": "q = (1/9, 0, 1/5)", "equivalent_wavevectors": 12, "frequency_cm-1": 53, "speed_km_per_s": 5.3, "lifetime_ps": 16, "percent_of_heat": 6.1}, {"branch": 2, "at": "q = (1/9, 0, 1/5)", "equivalent_wavevectors": 12, "frequency_cm-1": 28, "speed_km_per_s": 3.0, "lifetime_ps": 33, "percent_of_heat": 3.9}, {"branch": 1, "at": "q = (1/9, 0, 1/5)", "equivalent_wavevectors": 12, "frequency_cm-1": 25, "speed_km_per_s": 2.5, "lifetime_ps": 47, "percent_of_heat": 3.8}, {"branch": 3, "at": "q = (0, 0, 1/5)", "equivalent_wavevectors": 2, "frequency_cm-1": 25, "speed_km_per_s": 3.8, "lifetime_ps": 74, "percent_of_heat": 2.4}, {"branch": 2, "at": "q = (1/9, 0, 0)", "equivalent_wavevectors": 6, "frequency_cm-1": 25, "speed_km_per_s": 3.1, "lifetime_ps": 28, "percent_of_heat": 2.3}, {"branch": 5, "at": "q = (1/9, 1/9, 0)", "equivalent_wavevectors": 6, "frequency_cm-1": 81, "speed_km_per_s": 5.3, "lifetime_ps": 10, "percent_of_heat": 1.8}, {"branch": 5, "at": "q = (1/9, 0, 2/5)", "equivalent_wavevectors": 12, "frequency_cm-1": 63, "speed_km_per_s": 4.1, "lifetime_ps": 9.7, "percent_of_heat": 1.7}], "heat_capacity_weighted_anharmonic_linewidth_percent_of_frequency": 1.4, "cubic_forces_at_classical_thermal_displacements_percent_of_harmonic": 14, "four_phonon_percent_of_heat_carrying_phonons_scattering": 5, "tunnelling_percent_of_conductivity": 4}, "ground_state": {"method": "r²SCAN", "program": "dft", "energy_above_hull_meV_per_atom": 12, "magnetic_order": "none"}, "notes_on_the_results": {"notes": ["The conductivity would be 5% higher without four-phonon scattering, and unchanged in the relaxation-time approximation.", "Our own correction for the longest sound waves, which phono3py's mesh samples poorly, gives 13% of the conductivity.", "The grains' walls are taken to scatter every phonon. The conductivity in grains includes 0.22 W/(m K) of tunnelling, which was calculated again with the walls' scattering added to the modes' widths. The values by axis within one grain include tunnelling.", "Tunnelling isn't calculated again for the mean values without four-phonon scattering and with one isotope of each element, but is held at 0.22 W/(m K).", "By the fitted force constants, the lowest optical mode at Γ is 59 cm⁻¹, moving the atoms mostly perpendicular to c, with 47% of its kinetic energy on Hf, 31% on Te and 22% on O; and the lowest mode of the waves that double the cell, at M, is 31 cm⁻¹, with 49% of its kinetic energy on Hf, 33% on Sr and 11% on O. Under 40 cm⁻¹ the fit can be off by tens of cm⁻¹, and can hide a weak instability. A mode can be low because its atoms are heavy, so these shares needn't show which atom is held most loosely.", "A separate calculation of its harmonic spectrum, by frozen waves, found no imaginary mode at its own wavevectors."]}, "run_times": {"this_property": ["Drawing of randomly displaced supercells: 2 s on 4 vCPUs (Intel Xeon).", "r²SCAN single point, 42 runs: from 11 s (54 atoms, 3 k-points) to 28 s (72 atoms, 3 k-points) on 4 vCPUs (AMD EPYC), summing to 15 min.", "r²SCAN single point, 40 runs: from 7 s (72 atoms, 4 k-points) to 35 s (90 atoms, 2×2×2 k-mesh) on 16 vCPUs (AMD EPYC), summing to 9.4 min.", "r²SCAN DFPT permittivity and Born charges with their ground state (18 atoms, 48 k-points, further k-points of its own for the field's response): 16 s on 16 vCPUs (AMD EPYC).", "phono3py and FourPhonon, phonon Boltzmann transport with three-phonon scattering and randomly sampled four-phonon processes, after a fit of force constants to given forces (18 atoms, 405 three-phonon q-points): 3.1 min on 16 vCPUs (AMD EPYC).", "Together these used 4.4 vCPU-hours."]}}